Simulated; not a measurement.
{"step": "Co(iPr-amd)2* → Co(CH3CH(CH3)NC(CH3)NC(CH3)CH3)(iPr-amd)* + H*", "covered_by": "I*, 6 in the cell, or 3.8 a nm²", "abbreviations": {"iPr-amd": "N,N'-diisopropylacetamidinate, C8H17N2"}, "face": "CoSi(100)", "about": "Part of a network of reactions for the thermal atomic layer deposition of CoSi on itself. The slab was cut from the crystal at rev-vdW-DF2's lattice (a = 4.419 Å), and is 7.5 Å thick, with its lowest 50% of atoms held and Co and Si outermost. In rev-vdW-DF2 it had the lowest surface energy, by only 1 to 3%, of 29 endings of 6 low-index faces that aren't polar, each in its smallest cell, at chemical potentials midway between those of the film's equilibria with its two neighbouring solids. In rev-vdW-DF2's tests of this slab with Cl, CO and an adatom, a finer k-mesh than the energies' moved an energy of adsorption by up to 0.008 eV (0.5%), a wider cell (where the site was the same) by 0.005 eV (0.3%), and more held layers by 0.01 eV (0.7%), where the percentages are of those energies' mean size. The clean slab has no moment in rev-vdW-DF2, but r²SCAN+rVV10 has a magnetic state that is 20 meV an atom lower, which isn't used.", "method": "Plane-wave PAW DFT in our DFT code. rev-vdW-DF2 made the structures and vibrations, from starts that learned potentials proposed, and r²SCAN+rVV10, optB88-vdW and RPBE are single points on those structures. optB88-vdW is close kin to rev-vdW-DF2, so their agreement shows little. RPBE has no dispersion, so it binds large fragments too weakly, to the slab and to each other. A star marks what is adsorbed. Energies are electronic, with no zero-point energy unless they say so. PET-MAD ran with D3 dispersion. The slab is Co64Si64, with its lowest 64 atoms held, in a cell of 1.56 nm² by 30 Å, with a dipole correction. Its k-mesh is 2×2 shifted for structures and 2×2 shifted for energies, which are extrapolated from a Gaussian smearing of 0.2 eV. Each energy had a search for lower electronic states. rev-vdW-DF2's also tested for a magnet, and the other methods have spin only where it found one. In a bond or a structure the slab's atoms are marked (s) and the layer's (l), and z is from the slab's highest atom under the layer alone. Atoms count as bonded within 1.22 times the sum of their covalent radii plus 0.1 Å, and hollows of different stacking aren't told apart. Wavenumbers are with the slab held still, so by the reduced mass the stretch of a bond to one of its atoms is too low, by up to about half where that atom is much the lighter. The layer is held still too, so the stretch of a heavy atom's bond to one of its light atoms can be several times too low. The layer's copies are spectators, and whatever the equation names is added to them. Every structure has that same count, which stay whole on the slab but are arranged anew, and its energy is taken against the layer alone, as its own search arranged it, which needn't be the lowest way. What is added can squeeze the spectators into the rest of a small cell, which can cost more than on a wide face at this coverage. Only a metal atom that is added, bare or in a complex, may bond to spectators, and not if one of its ligands is their like. Any other bond to one counts as another species, and so as another step. Whether such a layer would form, or last at a process's temperature, isn't tested here. Each reactant and product is at its lowest found, in a cell of its own with the whole layer. But Co(iPr-amd)2* was sought by landing the free molecule, so a lower form may lie behind a barrier. A path may pass through such a form, and the values still count from the given one.", "the_layer_alone_in_rev-vdW-DF2": {"copies_by_their_bonds": {"I to 1 Co and 1 Si": 6}}, "search": "The learned potential PET-MAD began 18 scans and 40 guesses with the bonds half made, tried tops in 64 further arrangements of the spectators, and refined the lowest. DFT tried 3 of its lowest paths, and a lower one may exist. Moves between sites, of the spectators too, are taken to be faster than the step.", "known_errors": ["Against 15 barriers of small molecules on Ru, Rh, Ir and NiAl, derived from measurements (three are those of functionals that match molecular beams, one of them RPBE), the mean absolute error was 0.41 eV (46% of the mean size) in rev-vdW-DF2, 0.50 (55%) in r²SCAN+rVV10, 0.35 (39%) in optB88-vdW and 0.16 (18%) in RPBE. On average rev-vdW-DF2 put the 7 from the gas 0.56 eV (77%) too low, the 5 splittings on the surface 0.29 eV (31%) too low and the 3 recombinations 0.28 eV (22%) too high. In rev-vdW-DF2, 29 differences between them of over 0.2 eV (0.87 on average) were 58% off, and 86% had the right sign. So rev-vdW-DF2 missed our pass mark (0.2 eV and 25%, with differences under 50% off and 85% right in sign). RPBE met it. Trends between faces are barely tested. No measured case had a halogen, a precursor or a large ligand, or was on Mo or a silicide.", "In all 26 whole reactions that were checked against tabulated enthalpies (of metal halides, carbonyls and RuO₄), all four methods put the way from the gaseous precursor to the film too far uphill, by a mean 1.6 to 1.9 eV a molecule (47% to 57% of the mean size). Their spread doesn't show this error, and how it's shared among the steps is unknown.", "That check is of clean faces. Among spectators only two values were checked, water's binding among O on Ru and CO's barrier to burning among O on Rh (with 0.44 of a layer, against the measured 0.5), and the mean absolute error was 0.18 eV (20% of the mean size) in rev-vdW-DF2, 0.33 (37%) in r²SCAN+rVV10, 0.18 (21%) in optB88-vdW and 0.27 (30%) in RPBE. These are too few for a pass.", "A lower arrangement may exist. A fragment that is no step's reactant has seldom had such a start.", "Of 161 random states and tops on covered faces, a search twice as long from another seed found one lower by over 0.1 eV for 29 (18%), by 1.12 eV at most, and only a higher one for 25. It found one for 1 of the 2 that had none.", "In 14 random cases with no spin in the narrower cells, VASP's r²SCAN+rVV10 gave the saddles' heights over their two ends within 0.008 eV of this program's on average (1.0% of their mean size), and 0.04 eV at worst."], "outcome": "The top is a saddle that was converged on DFT's forces, with a negative curvature along its mode. DFT relaxations from its two sides gave the structures before and after it. Those could stop at 0.05 eV/Å, so either may be a shelf and no true minimum.", "top_above_the_reactants_eV": {"covered": {"rev-vdW-DF2": 0.85, "optB88-vdW": 0.8, "RPBE": 1.62}, "clean": {"rev-vdW-DF2": 0.78, "r²SCAN+rVV10": 0.84, "optB88-vdW": 0.83, "RPBE": 0.84}}, "top_above_the_free_molecule_eV": {"covered": {"rev-vdW-DF2": -1.18, "optB88-vdW": -1.6, "RPBE": 2.18, "range": "3.78 eV, 229% of their mean size (0.42 eV without RPBE)", "signs": "differ, but only by RPBE's"}, "clean": {"rev-vdW-DF2": -3.57, "optB88-vdW": -3.6, "RPBE": 0.58}}, "rise_of_the_top_from_the_clean_face_eV": {"rev-vdW-DF2": 2.39, "r²SCAN+rVV10": 2.25, "optB88-vdW": 2.0, "RPBE": 1.6, "range": "0.79 eV, 38% of their mean size (0.39 eV without RPBE)", "signs": "agree"}, "rates": {"about": "By transition-state theory, at kT/h over the highest in free energy of the top and the two sides, with no tunnelling, diffusion or count of equivalent paths. Where two fragments meet, a constant is per site, and is to be multiplied by both coverages. The adsorbate's atoms vibrate harmonically on a rigid slab, with imaginary modes and those under 50 cm⁻¹ raised to that, which understates the entropy of what is loosely bound. They leave out the layer's own vibrations and the entropy of its arrangements. The products apart have no energy here, so no rise to them is counted.", "°C": [200, 300, 400], "forward": {"rev-vdW-DF2_zero_point_change_to_the_top_eV": -0.15, "rev-vdW-DF2_prefactor_over_the_top_at_300_°C_per_s": "5.3e+11", "log10_rate_constant_per_s": {"rev-vdW-DF2": [4.2, 5.5, 6.5], "r²SCAN+rVV10": [6.4, 7.4, 8.1], "optB88-vdW": [4.7, 6.0, 6.9], "RPBE": [-4.0, -1.2, 0.8], "range": [10.4, 8.6, 7.3], "range_without_RPBE": [2.2, 1.9, 1.6]}}, "from_the_gas": {"about": "Of an ideal gas that is trapped at every collision, and then either leaves or takes this step, on 15 sites a nm². It assumes a free way to where the path begins, which may be a ready hole in the layer, so the real chance may be orders of magnitude lower.", "collisions_per_site_and_s_at_10_Pa": [4400.0, 4000.0, 3700.0], "log10_chance_per_collision_if_the_way_in_is_free": {"rev-vdW-DF2": [0.0, 0.0, 0.0], "optB88-vdW": [0.0, 0.0, 0.0], "RPBE": [-31.0, -27.0, -24.2], "range": [31.0, 27.0, 24.2], "range_without_RPBE": [0.0, 0.0, 0.0]}}}, "in_rev-vdW-DF2": {"apart": {"Co(iPr-amd)2*": "H to 1 Co"}, "along_the_path": {"before": {"eV_against_the_top_on_the_structures_mesh": -0.43, "parting_C35–H36_Å": 1.18, "bonded": "no bond to the slab; Co to a spectator's I (×2)"}, "top": {"eV_against_the_top_on_the_structures_mesh": 0.0, "parting_C35–H36_Å": 1.82, "bonded": "H to 1 Co; Co to a spectator's I"}, "after": {"eV_against_the_top_on_the_structures_mesh": -0.12, "parting_C35–H36_Å": 2.66, "bonded": "H to 1 Co; Co to a spectator's I"}}, "at_the_top": {"bonds_to_the_slab_Å": {"H36–Co(s)": [1.55]}, "own_bonds_Å": {"C2–C6": 1.5, "Co1–N7": 1.93, "C6–N7": 1.33, "N7–C8": 1.46, "C8–C10": 1.53, "C8–C14": 1.53, "Co1–N18": 1.97, "C6–N18": 1.33, "N18–C19": 1.47, "C19–C21": 1.54, "C19–C25": 1.53, "C29–C33": 1.49, "Co1–N34": 1.97, "C33–N34": 1.39, "N34–C35": 1.33, "C35–C37": 1.5, "C35–C41": 1.51, "Co1–N45": 1.95, "C33–N45": 1.31, "N45–C46": 1.47, "C46–C48": 1.53, "C46–C52": 1.52}, "bader_charge_e": 0.62, "bader_charges_e": {"Co1": 0.98, "C2": 0.01, "C6": 1.01, "N7": -1.09, "C8": 0.39, "C10": 0.03, "C14": 0.02, "N18": -1.08, "C19": 0.36, "C21": 0.02, "C25": -0.01, "C29": 0.01, "C33": 0.97, "N34": -1.14, "C35": 0.55, "C37": 0.01, "C41": 0.01, "N45": -1.08, "C46": 0.35, "C48": 0.03, "C52": 0.04}, "work_function_eV": {"the_layer_alone": 5.19, "with_it": 3.75}, "moment_of_the_cell_μB": 0.14, "wavenumbers_cm-1": "202i 37 40 51 61 73 76 81 90 95 98 105 112 123 135 147 150 155 168 171 199 201 204 214 220 230 235 243 251 265 269 274 278 282 286 295 302 333 340 356 382 389 401 412 421 452 458 472 478 512 538 549 555 560 574 622 662 790 806 816 820 870 873 891 896 904 911 921 923 926 933 938 970 978 991 995 1006 1007 1043 1072 1093 1102 1114 1120 1136 1137 1153 1162 1178 1219 1264 1279 1284 1287 1302 1307 1321 1324 1336 1343 1346 1348 1351 1353 1354 1362 1370 1373 1396 1397 1403 1408 1408 1412 1418 1425 1427 1429 1430 1432 1435 1439 1440 1444 1447 1452 1454 1462 1470 1507 1569 1586 2713 2872 2890 2903 2905 2909 2946 2947 2952 2954 2954 2956 2957 2975 2995 3007 3010 3011 3012 3016 3017 3022 3024 3026 3027 3031 3031 3035 3043 3049 3052 3053 3071", "to_the_nearest_spectators_Å": ["Co1–I(l) 2.65", "H20–I(l) 2.88", "H42–I(l) 3.12"], "structure_Å": "Co1 0.00 0.00 3.99; C2 -1.97 2.49 6.21; H3 -1.47 2.89 7.10; H4 -2.25 3.34 5.57; H5 -2.89 1.99 6.53; C6 -1.08 1.54 5.46; N7 -1.14 0.21 5.54; C8 -2.10 -0.57 6.30; H9 -2.29 0.01 7.23; C10 -1.48 -1.90 6.72; H11 -1.25 -2.51 5.83; H12 -2.19 -2.47 7.35; H13 -0.55 -1.75 7.28; C14 -3.44 -0.77 5.58; H15 -3.31 -1.35 4.66; H16 -3.90 0.19 5.30; H17 -4.13 -1.31 6.24; N18 -0.16 1.88 4.56; C19 -0.05 3.24 4.02; H20 -1.07 3.62 3.79; C21 0.60 4.20 5.04; H22 0.52 5.23 4.67; H23 0.11 4.15 6.03; H24 1.66 3.97 5.17; C25 0.76 3.32 2.73; H26 0.80 4.37 2.40; H27 1.79 2.96 2.87; H28 0.28 2.69 1.94; C29 2.66 -2.80 4.45; H30 2.44 -3.71 5.02; H31 2.87 -3.11 3.41; H32 3.56 -2.34 4.85; C33 1.52 -1.83 4.46; N34 0.32 -1.93 3.77; C35 -0.22 -3.03 3.24; H36 0.29 -2.90 1.49; C37 -1.69 -3.02 2.97; H38 -1.97 -3.74 2.19; H39 -2.08 -2.02 2.74; H40 -2.19 -3.37 3.89; C41 0.34 -4.41 3.45; H42 1.39 -4.54 3.17; H43 -0.26 -5.13 2.88; H44 0.23 -4.67 4.52; N45 1.52 -0.65 5.02; C46 2.59 -0.18 5.91; H47 3.56 -0.45 5.46; C48 2.46 -0.87 7.28; H49 2.49 -1.96 7.18; H50 1.51 -0.58 7.76; H51 3.29 -0.56 7.93; C52 2.56 1.34 6.06; H53 1.63 1.67 6.53; H54 2.65 1.83 5.09; H55 3.41 1.65 6.69; Co(s) 0.45 -3.02 -0.05; I(l) -2.02 0.66 2.42; I(l) -2.66 5.59 2.43; I(l) 3.84 -6.36 2.52"}}, "notes": ["Each method takes the free molecule at its own lowest spin, with 1 unpaired electron in rev-vdW-DF2, but 3 in r²SCAN+rVV10 and 3 in RPBE. On the surface they all began from rev-vdW-DF2's spin, so one that favours another may bind it too weakly, by up to several tenths of an eV.", "Co(iPr-amd)2* is bound differently on the clean face (Co to 3 Co and 2 Si; N to 1 Si (×2); N to 1 Co (×2)), so the two faces' values are of unlike states.", "The two faces' tops are bound in unlike ways, so their difference includes a change of path.", "In RPBE the reactant lies above the free molecule at this structure, so barriers and rates from that state mean little there."], "doubts": ["The barrier to getting through the layer from the gas has no estimate here, and may be what limits this step.", "Some of these results are doubtful; see the notes after them."], "notes_on_the_results": {"doubts": ["Co(iPr-amd)2* has a moment, but r²SCAN+rVV10 would make the whole slab a magnet. So that method ran without spin, and its energy includes rev-vdW-DF2's change with spin, of -0.27 eV.", "Co(iPr-amd)2* on the clean face has a moment, but r²SCAN+rVV10 would make the whole slab a magnet. So that method ran without spin, and its energy includes rev-vdW-DF2's change with spin, of -0.08 eV.", "The top has a moment, but r²SCAN+rVV10 would make the whole slab a magnet. So that method ran without spin, and its energy includes rev-vdW-DF2's change with spin, of -0.00 eV.", "The top had the program's warning on its electronic state: changed order.", "The clean face's top has a moment, but r²SCAN+rVV10 would make the whole slab a magnet. So that method ran without spin, and its energy includes rev-vdW-DF2's change with spin, of -0.00 eV."]}, "run_times": ["a search for a fragment's layers with the learned potential PET-MAD (144 atoms): 2,284 s on 16 vCPUs (AMD EPYC).", "anneals by molecular dynamics, and relaxations with a learned potential, and not DFT (134 atoms): 41 s on one shared H100.", "relaxations with a learned potential, and not DFT (134 atoms): 2 s on one shared H100.", "rev-vdW-DF2 relaxation of a slab in our DFT code, 5 runs (134 atoms): 81 to 411 s each on 16 vCPUs (AMD EPYC, Intel Xeon).", "rev-vdW-DF2 single point on a slab in our DFT code, with a search for lower electronic states, 5 runs (134 to 189 atoms): 81 to 3,751 s each on 16 vCPUs (AMD EPYC, Intel Xeon).", "a search for a fragment's poses with the learned potential PET-MAD (183 atoms): 3,096 s on 16 vCPUs (AMD EPYC).", "a search for a step's saddles with the learned potential PET-MAD, 2 runs (183 to 189 atoms): 3,241 to 5,287 s each on 16 vCPUs (AMD EPYC, Intel Xeon).", "a search for a fragment's poses among spectators with the learned potential PET-MAD (189 atoms): 3,812 s on 16 vCPUs (Intel Xeon).", "rev-vdW-DF2 search for a saddle and its ends in our DFT code, with the learned potential PET-MAD choosing the steps (189 atoms): 3,421 s on 16 vCPUs (Intel Xeon).", "r²SCAN+rVV10 single point on a slab in our DFT code, with a search for lower electronic states, 2 runs (134 to 189 atoms): 445 to 562 s each on 16 vCPUs (Intel Xeon).", "optB88-vdW single point on a slab in our DFT code, with a search for lower electronic states, 2 runs (134 to 189 atoms): 84 to 1,482 s each on 16 vCPUs (AMD EPYC, Intel Xeon).", "RPBE single point on a slab in our DFT code, with a search for lower electronic states, 2 runs (134 to 189 atoms): 64 to 1,739 s each on 16 vCPUs (AMD EPYC, Intel Xeon).", "rev-vdW-DF2 force constants of an adsorbate by finite differences in our DFT code, 10 runs (189 atoms): 1,129 to 4,468 s each on 16 vCPUs (AMD EPYC, Intel Xeon)."]}